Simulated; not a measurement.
{"formula": "ZrTaSn", "space_group": "I4/mmm", "property": "electric field gradients and quadrupole couplings", "method": {"name": "r²SCAN", "program": "dft", "known_error": "In our tests on 74 crystals, 83 quadrupole couplings of various elements lay typically 10% from the measured ones, and within 25% four times in five, though small ones can be far off."}, "notes": ["The gradients are for atoms at rest. Vzz is the tensor's principal value of largest size. A coupling is the size of eQVzz/h, for the isotope's tabulated quadrupole moment Q (Stone, IAEA, INDC(NDS)-0833, 2021).", "Spin–orbit coupling is left out, which can move the gradients at and beside Ta and Sn. In our tests it moved some heavy elements' by next to nothing, and Bi's in Bi₂Se₃ by over half."], "caution": "Some of these results are doubtful; see the notes after them.", "values": {"sites": {"Zr": {"Vzz_1e21_V_per_m2": -6.74, "asymmetry": 0.0, "isotope": "91Zr", "quadrupole_coupling_size_MHz": 28.7, "highest_NQR_line_MHz": 8.61}, "Ta": {"Vzz_1e21_V_per_m2": -13.2, "asymmetry": 0.07, "Vzz_axis": "at right angles to c", "isotope": "181Ta", "quadrupole_coupling_size_MHz": 1011, "highest_NQR_line_MHz": 217}, "Sn": {"Vzz_1e21_V_per_m2": -3.07, "asymmetry": 0.0}}}, "structure": {"cell": {"a": 4.052, "c": 15.465}, "sites": [["Zr", "4e", 0, 0, 0.1713], ["Ta", "4c", 0, 0.5, 0], ["Sn", "4e", 0, 0, 0.3631]], "relaxed_in": "r²SCAN", "starting_structure": "a guess, made by putting other elements into a known structure and scaling its cell"}, "ground_state": {"method": "r²SCAN", "program": "dft", "energy_above_hull_meV_per_atom": 23, "magnetic_order": "none"}, "notes_on_the_results": {"notes": ["Among the atoms of Ta, Vzz lies along 2 different directions.", "By Löwdin's projections, Ta's d orbitals hold 4.12 electrons, and dxy + dx²−y² − (dxz + dyz)/2 − dz² is −0.09, with z along the axis of Vzz. These counts move charge from anions to cations, so they compare only between sites with like neighbours, and to about 0.03 electron. A positive imbalance makes Vzz more positive, but uneven p orbitals, which aren't counted, often outweigh it.", "At Zr and Sn, a coarser mesh of k-points may change the gradient by up to a quarter, or by 0.04 × 10²¹ V/m² where it is small."]}, "run_times": {"this_property": ["r²SCAN single point with electric field gradients (6 atoms, 3,087 k-points): 11 s on 16 vCPUs (AMD EPYC).", "r²SCAN single point with electric field gradients (6 atoms, 1,728 k-points): 18 s on 4 vCPUs (AMD EPYC).", "r²SCAN single point (6 atoms, 800 k-points): 20 s on 4 vCPUs (AMD EPYC).", "Together these used 5.5 vCPU-minutes."]}}